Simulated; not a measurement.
{"formula": "Rb2Li3F5", "space_group": "Ibam", "property": "electric field gradients and quadrupole couplings", "method": {"name": "r²SCAN", "program": "dft", "known_error": "In our tests on 74 crystals, 83 quadrupole couplings of various elements lay typically 10% from the measured ones, and within 25% four times in five, though small ones can be far off."}, "notes": ["The gradients are for atoms at rest. Vzz is the tensor's principal value of largest size. A coupling is the size of eQVzz/h, for the isotope's tabulated quadrupole moment Q (Stone, IAEA, INDC(NDS)-0833, 2021). A site's number counts its element's sites in the structure's order.", "The remaining notes are on the crystal's structure and ground state.", "The gap of a halide in r²SCAN is typically 25 to 35% too narrow, by our tests."], "caution": "Some of these results are doubtful; see the notes after them.", "values": {"sites": {"Rb": {"Vzz_1e21_V_per_m2": 1.78, "asymmetry": 0.54, "isotope": "87Rb", "quadrupole_coupling_size_MHz": 5.76, "highest_NQR_line_MHz": 3.02}, "Li1": {"Vzz_1e21_V_per_m2": 0.35, "asymmetry": 0.14, "Vzz_axis": "along b", "isotope": "7Li", "quadrupole_coupling_size_MHz": 0.339, "highest_NQR_line_MHz": 0.17}, "Li2": {"Vzz_1e21_V_per_m2": 0.132, "asymmetry": 0.75, "Vzz_axis": "along c", "isotope": "7Li", "quadrupole_coupling_size_MHz": 0.128, "highest_NQR_line_MHz": 0.07}, "F1": {"Vzz_1e21_V_per_m2": 0.57, "asymmetry": 0.95}, "F2": {"Vzz_1e21_V_per_m2": -1.19, "asymmetry": 0.72}, "F3": {"Vzz_1e21_V_per_m2": 1.03, "asymmetry": 0.26}}}, "structure": {"cell": {"a": 7.915, "b": 15.273, "c": 5.505}, "sites": [["Rb", "8j", 0.1726, 0.3229, 0], ["Li", "4a", 0, 0, 0.25], ["Li", "8j", 0.1537, 0.5399, 0], ["F", "4b", 0.5, 0, 0.25], ["F", "8j", 0.1557, 0.9709, 0], ["F", "8j", 0.1712, 0.6604, 0]], "relaxed_in": "r²SCAN", "starting_structure": "a calculated one from the Alexandria database"}, "ground_state": {"method": "r²SCAN", "program": "dft", "energy_above_hull_meV_per_atom": 64, "magnetic_order": "none"}, "notes_on_the_results": {"notes": ["Where the asymmetry is near 1, Vzz's sign and axis say little."]}, "run_times": {"this_property": ["r²SCAN single point with electric field gradients (20 atoms, 120 k-points): 18 s on 4 vCPUs (Intel Xeon)."]}}